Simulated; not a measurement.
{"material": "amorphous Hf₅₀Lu₃₀La₁₂Si₈ oxide", "nominal_atomic_percent": {"Hf": 17.92, "La": 4.3, "Lu": 10.75, "O": 64.16, "Si": 2.87}, "how_its_cells_were_made": "The learned potential PET-MAD-S 1.6 cooled 6 melts of about 100 atoms (starting temperature 4400 to 4500 K) at 96 to 99 K/ps, with its pressure corrected to DFT's, to 45% of their starting temperature, and then to 300 K in a few ps. VASP, in r²SCAN+rVV10 without spin, then relaxed each glass's atoms and volume at 0 K. Springs kept the hot anions from pairing. So fast a quench leaves more disorder than a real glass has, and the composition may really crystallise or unmix.", "cells": 6, "density": {"method": "The volume that VASP's r²SCAN+rVV10 gave after the learned potential's quench.", "known_error": "It was 4% from the measured density (root mean square) in 45 oxide glasses and dense films.", "g_per_cm3": 8.5}, "thermal_conductivity": {"method": "Calculated by the harmonic theory of Allen and Feldman, in r²SCAN+rVV10 without spin, by our plane-wave PAW DFT code. That relaxed each cell's atoms again at its volume, to 0.003 eV/Å, and found its force constants by perturbation theory, at 500 eV and Γ. They were interpolated to 4×4×4 wavevectors, with the long-ranged forces of the Born charges. A mode's diffusivity sums its couplings to the others by the heat flux, and we gave that sum's delta function a Gaussian's standard deviation of 1 to 1.1 meV, which is four spacings of the lower half of the modes. The modes have Bose–Einstein statistics, and the structure is frozen at every temperature. Anharmonicity, the long free paths of sound waves, any electrons' heat and a film's interfaces are left out.", "known_error": "It usually reads low, and it failed its check on films. For about 55 bulk oxide glasses at room temperature, it gave a median 0.8 of the measured value, and 0.65 to 1.1 for eight in ten. About a quarter of those were measured as diffusivities, which we multiplied by our own heat capacities. For 19 oxide and nitride films the median was 0.8 too, but that range was 0.5 to 1.6, and it predicted the changes between one laboratory's films no better than assuming none. In–Zn and In–Ga–Zn oxides read 0.45 to 0.75, and no oxide of Hf or Zr could be checked. Other temperatures are nearly unchecked, and the cold values can be much lower still, as Si₃N₄'s was at 100 K.", "numerical_tests": "In tests on three to fourteen oxide cells each, other k-points, a higher cutoff or HSE06 moved the value at 300 K by under 2%. Twice the atoms moved Al₂O₃'s by 2%, and SiO₂'s by −1 ± 8%. VASP's force constants, with our own sum, agreed within 3% in two cells.", "at_300_k_w_per_m_k": 0.748, "its_standard_error_over_the_cells": 0.007, "by_cell_at_300_k_w_per_m_k": {"1": 0.76, "2": 0.765, "3": 0.756, "4": 0.726, "5": 0.728, "6": 0.753}, "thermal_diffusivity_at_300_k_mm2_per_s": 0.312, "by_temperature_w_per_m_k": {"100 K": 0.396, "150 K": 0.53, "200 K": 0.629, "250 K": 0.699, "300 K": 0.748, "400 K": 0.809, "500 K": 0.842, "600 K": 0.861}}, "minimum_thermal_conductivity": {"method": "Cahill and Pohl's formula, for comparison, with the speeds of sound from Voigt's averages of VASP's r²SCAN+rVV10 elastic constants. For those a learned potential proposed how the ions follow a strain.", "known_error": "For about 75 oxides and nitrides, the value at 300 K was a median 1.0 times the measured one, and 0.7 to 1.6 for eight in ten. Such cells' Young's moduli average about a fifth under the measured ones, so the speeds are probably a tenth low.", "longitudinal_and_transverse_speeds_km_per_s": [4.66, 2.44], "at_300_k_w_per_m_k": 0.86, "at_high_temperature_w_per_m_k": 0.95}, "thermodynamics": {"method": "Our harmonic sums over the same r²SCAN+rVV10 modes of our DFT code, at constant volume.", "known_error": "They weren't checked against measurements. They leave out anharmonicity, expansion, the glass transition and the configurational entropy.", "heat_capacity_j_per_g_k": {"100 K": 0.127, "150 K": 0.183, "200 K": 0.226, "250 K": 0.259, "300 K": 0.282, "400 K": 0.312, "500 K": 0.329, "600 K": 0.34}, "vibrational_entropy_at_300_k_j_per_k_and_mole_of_atoms": 21.5, "zero_point_energy_mev_per_atom": 65.7}, "vibrations": {"method": "Our sums over the same harmonic r²SCAN+rVV10 modes and Allen–Feldman diffusivities of our DFT code, with the cells pooled. A participation ratio is 1 where all atoms share a mode's energy equally.", "known_error": "They weren't checked against measurements. In four cells of various glasses, VASP's wavenumbers agreed within about 5 cm⁻¹ (root mean square). So small a cell describes the lowest band poorly, and overstates a localised mode's participation ratio.", "columns": ["per cent of the modes", "their mean diffusivity in mm²/s", "per cent of the conductivity at 300 K", "their mean participation ratio at Γ", "per cent of the infrared intensity at Γ, by the Born charges of every cell"], "by_wavenumber_per_cm": {"0 to 100": [12.0, 0.489, 24.2, 0.23, 1.0], "100 to 200": [20.8, 0.341, 28.4, 0.29, 6.0], "200 to 300": [14.3, 0.23, 12.2, 0.33, 18.0], "300 to 400": [13.5, 0.283, 12.7, 0.3, 27.4], "400 to 500": [13.3, 0.285, 10.9, 0.3, 20.4], "500 to 600": [11.5, 0.27, 7.5, 0.28, 12.8], "600 to 700": [6.8, 0.245, 3.3, 0.21, 4.5], "700 to 800": [4.2, 0.099, 0.7, 0.11, 2.4], "800 to 900": [1.7, 0.037, 0.1, 0.04, 2.5], "900 to 1000": [1.5, 0.058, 0.1, 0.04, 3.6], "1000 to 1100": [0.4, 0.048, 0.0, 0.03, 1.4]}}, "dielectric_response": {"method": "Perturbation theory in r²SCAN+rVV10 by our DFT code, on a shifted 2×2×2 mesh, with the ions' part from the harmonic modes at Γ. One soft mode can dominate that part in a cell, so these are medians over every cell.", "known_error": "These weren't themselves checked against measurements. In 356 oxide cells both constants were a median 2% above those of a method in VASP, whose static constant erred by about 25% against measured oxides. That one was 1.6 to 1.8 times too high for five of nine films with much La or Zr, and only 0.4 to 0.6 of the four highest measured constants, those of Nb₂O₅, SrTa₂O₆, LaLuO₃ and a bismuth borate.", "electronic_dielectric_constant": 4.04, "static_dielectric_constant": 17.7, "mean_born_charges_e": {"Hf": 4.83, "La": 4.17, "Lu": 3.71, "O": -2.4, "Si": 3.39}}, "run_times": ["r²SCAN+rVV10 relaxation, perturbation theory with a field and Allen–Feldman sums in our DFT code, 6 runs (98 to 103 atoms): 798 to 913 s each on 16 vCPUs (AMD EPYC)."]}